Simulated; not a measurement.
{"formula": "Ca2YPt3", "space_group": "Cmmm", "property": "electric field gradients and quadrupole couplings", "method": {"name": "r²SCAN", "program": "dft", "known_error": "In our tests on 74 crystals, 83 quadrupole couplings of various elements lay typically 10% from the measured ones, and within 25% four times in five, though small ones can be far off."}, "notes": ["Spin–orbit coupling is left out, which can move the gradients at and beside Pt. In our tests it moved some heavy elements' by next to nothing, and Bi's in Bi₂Se₃ by over half."], "caution": "Some of these results are doubtful; see the notes after them.", "values": {"sites": null}, "structure": {"cell": {"a": 4.905, "b": 14.732, "c": 6.969}, "sites": [["Ca", "2a", 0, 0, 0], ["Ca", "2d", 0, 0, 0.5], ["Ca", "4i", 0, 0.3334, 0], ["Y", "4j", 0, 0.337, 0.5], ["Pt", "4l", 0, 0.5, 0.2547], ["Pt", "8n", 0, 0.1724, 0.2656]], "relaxed_in": "r²SCAN", "starting_structure": "a calculated one from the Alexandria database"}, "ground_state": {"method": "r²SCAN", "program": "dft", "energy_above_hull_meV_per_atom": 24, "magnetic_order": "none"}, "notes_on_the_results": {"notes": ["The gradients are for atoms at rest. Vzz is the tensor's principal value of largest size, in 10²¹ V/m², and η its asymmetry. A site's number counts its element's sites in the structure's order. None is given as a value, since a gradient at Pt didn't settle.", "At Pt1, Vzz = +1.53 along b and η = 0.94. A coarser mesh of k-points changes it by 12%.", "The gradient at Pt2 didn't settle, since its Vzz of about −0.54 changes by 0.63 on a coarser mesh of k-points.", "By Löwdin's projections, Pt1's d orbitals hold 9.18 electrons, and dxy + dx²−y² − (dxz + dyz)/2 − dz² is +0.03, with z along the axis of Vzz. These counts move charge from anions to cations, so they compare only between sites with like neighbours, and to about 0.03 electron. A positive imbalance makes Vzz more positive, but uneven p orbitals, which aren't counted, often outweigh it.", "Vzz at other sites: Ca1 +0.70 (with η = 0.90, so of unsure sign), Ca2 +0.38, Ca3 +0.53, Y +0.77.", "At another element's site that isn't called unsure, a coarser mesh of k-points may change the gradient by up to a quarter, or by 0.04 × 10²¹ V/m² where it is small."]}, "run_times": {"this_property": ["r²SCAN single point with electric field gradients, 2 runs (12 atoms, 800 eV cutoff): 22 s (360 k-points) and 44 s (756 k-points) on 16 vCPUs (AMD EPYC).", "r²SCAN single point (12 atoms, 360 k-points): 15 s on 16 vCPUs (AMD EPYC).", "Together these used 22 vCPU-minutes."]}}